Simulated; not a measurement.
{"formula": "Li4GdUO6", "space_group": "C2", "property": "magnetic ground state among collinear orders", "method": {"name": "r²SCAN+U (U = 1 eV on uranium)", "program": "dft", "known_error": "On oxides and halides of Ce and uranium we have tested it on only two measured magnets, which are too few to give its error."}, "notes": ["The moments are spins alone, and a site's is that within a sphere whose radius is about 0.4 of its atom's shortest bond.", "A label such as O1 counts that element's sites, in the structure's order.", "The values with spin–orbit coupling rest on a further run, with no atom moved and the spins started along c. All the others leave it out. A small change in an actinide's spin doesn't show that the coupling matters little.", "The moments on uranium are the spins alone, without the orbital moment, which opposes the spin and is usually as large or larger. The real moments on uranium, and their order, may be quite different, or they may vanish.", "In our tests on UO₂, CeO₂ and CeF₃, the gap in r²SCAN+U was about 1 to 3 eV too narrow (against the measured gaps in Chen and Kaltsoyannis, J. Phys. Chem. C 126, 11426, 2022; Lukens et al., Chemical Science, 2023; and Itoh et al., Journal of Luminescence, 2009).", "With spin–orbit coupling a gap in r²SCAN+U is usually too narrow, so it needn't be nearer the real one than the gap without."], "caution": "Some of these results are doubtful; see the notes after them.", "values": {"magnetic_order": "antiferromagnetic", "kind_of_order_is_decided_in_this_method": true, "net_moment_μB_per_formula_unit": 0.0, "site_moments_μB": {"Gd": [6.84, -6.84], "U": [0.89, -0.89], "O1": [0.03, -0.03], "O2": [0.03, -0.03], "O3": [0.04, -0.04]}, "with_spin_orbit": {"sizes_of_spin_moments_μB": {"Gd": 6.81, "U": 0.83}}, "without_it_on_the_same_k_points": {"sizes_of_spin_moments_μB": {"Gd": 6.84, "U": 0.89}}, "list_of_orders": [{"order": "parallel spins", "energy_meV_per_magnetic_atom": 0}, {"order": "the ground state's order (spins opposed in all of the U–U pairs at 5.25 Å, none at 5.62 Å and none at 5.74 Å)", "energy_meV_per_magnetic_atom": 0.1}, {"order": "spins opposed in none of the U–U pairs at 5.25 Å, none at 5.62 Å and all at 5.74 Å", "energy_meV_per_magnetic_atom": 1.0}, {"order": "spins opposed in all of the U–U pairs at 5.25 Å, none at 5.62 Å and all at 5.74 Å", "energy_meV_per_magnetic_atom": 1.0}, {"order": "Gd opposed to U", "energy_meV_per_magnetic_atom": 3.0}]}, "structure": {"cell": {"a": 5.623, "b": 10.016, "c": 5.248, "beta": 108.85}, "sites": [["Li", "2a", 0, 0, 0], ["Li", "2a", 0, 0.2674, 0], ["Li", "2a", 0, 0.6216, 0], ["Li", "2b", 0, 0.1366, 0.5], ["Gd", "2b", 0, 0.8062, 0.5], ["U", "2b", 0, 0.4742, 0.5], ["O", "4c", 0.2276, 0.3188, 0.7396], ["O", "4c", 0.2326, 0.6336, 0.7512], ["O", "4c", 0.25, 0.4797, 0.2717]], "relaxed_in": "r²SCAN+U (U = 1 eV on uranium)", "starting_structure": "a calculated one from the Open Quantum Materials Database"}, "ground_state": {"method": "r²SCAN+U", "program": "dft", "energy_above_hull_meV_per_atom": 87}, "notes_on_the_results": {"notes": ["By their coarse meshes of k-points, the list's energies can be several meV off.", "U spins are opposed in all of the U–U pairs at 5.25 Å and in none at 5.62 Å. Gd spins are opposed in all of the Gd–Gd pairs at 5.25 Å and in none at 5.62 Å. The spins form alternating (001) layers, 5.0 Å apart.", "This is the lowest state found from 13 collinear starts. The list's distances and energies, per Gd or U atom, are from rougher runs with fewer k-points, on the structure relaxed from parallel spins. With the full k-points, and relaxed only where that promised a gain, this state lies 2.9 meV per Gd or U atom below the state that parallel spins led to. Relaxing this order promised next to no gain, so its structure is the one to which the parallel start relaxed. The list leaves out further states, from +1.2 up.", "The electrons with a U may settle in several states, and this is the lowest that a search found in this cell."]}}